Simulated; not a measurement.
{"formula": "LaZn11", "space_group": "I4_1/amd", "property": "orbital make-up of the electronic states", "method": {"name": "r²SCAN, with Löwdin's projections of the states", "program": "our DFT code", "known_error": "In our tests on 61 crystals, our DFT code and VASP agreed within 0.05 eV on a centre and 1 point on a share nine times in ten, but another choice of orbitals often changes a share by 10 to 60% of itself, and typically moves a centre by 0.1 eV, or by 0.3 for an early metal's d and 0.7 for a metal's p."}, "notes": ["Our DFT code projects the states on free atoms' orbitals, made orthogonal by Löwdin's method, and our own script averages over energy, so counts and shares are approximate.", "A shell's centre is the mean energy of the middle 80% of its filled states, over all its element's atoms, and its marks are the means around their 10% and 90% points. Its count includes its share of the bonds, so a formally empty shell has one too.", "In our tests against measurement (in arXiv:1505.05245 and arXiv:2007.11150), r²SCAN put the d states of Zn and Cd 1.6 to 3.2 eV too high.", "Energies are from the Fermi level, and states are counted down to −12 eV, or −17 for La 5d and Zn 3d. A shell may have gaps between its marks, so its centre is a mean and needn't be a level. Weight in a distant band can pull a mark far out, and the centre too.", "Densities of states are of both spins, and are converged to about 5%, except beside narrow peaks and in dips. Those at the Fermi level are averaged over about 0.1 eV, so beside a steep edge they take in its tail.", "The d shell of La is wide enough to take in part of the neighbours' states, so its weight in the filled states and at the Fermi level can be too high.", "The f shell of La is empty in the free atom, so its count is mixed in from other states, and its weight in the filled states and at the Fermi level depends much on the projection."], "caution": "Some of these results are doubtful; see the notes after them.", "structure": {"origin_choice": 2, "cell": {"a": 10.544, "c": 6.796}, "sites": [["La", "4a", 0, 0.75, 0.125], ["Zn", "4b", 0, 0.25, 0.375], ["Zn", "8d", 0, 0, 0.5], ["Zn", "32i", 0.1227, 0.0439, 0.1801]], "relaxed_in": "r²SCAN", "starting_structure": "a calculated one from the Materials Project"}, "values": {"filled_shells": {"La 5d": {"electrons_per_atom": 3.3, "centre_eV": -2.51, "lower_mark_eV": -7.0, "upper_mark_eV": -0.5}, "La 4f": {"electrons_per_atom": 0.2, "centre_eV": -1.73, "lower_mark_eV": -5.8, "upper_mark_eV": -0.2}, "Zn 3d": {"electrons_per_atom": 10.0, "centre_eV": -7.97, "lower_mark_eV": -8.7, "upper_mark_eV": -7.4}}, "states_at_the_fermi_level_per_eV_per_atom": 0.25, "mean_states_per_eV_per_atom_in_ranges_from_the_fermi_level": {"−1.5 to 0 eV": 0.26, "−0.3 to 0 eV": 0.2, "0 to 0.3 eV": 0.28, "0 to 1.5 eV": 0.31}, "shares_at_the_fermi_level_percent": {"La 5d": 26, "La 4f": 4, "Zn 3d": 2, "the rest": 67}, "states_at_the_fermi_level_per_eV_per_atom_of_its_element": {"La 5d": 0.78, "La 4f": 0.13, "Zn 3d": 0.007}}, "ground_state": {"method": "r²SCAN", "program": "our DFT code", "energy_above_hull_meV_per_atom": 0, "magnetic_order": "none"}, "notes_on_the_results": {"notes": ["Within 1.5 eV of the Fermi level the density of states, per eV and atom and averaged over about 0.1 eV, is highest (0.49) at the lower end of that range. Within 1.5 eV of the Fermi level it is lowest (0.18) at −0.35 eV.", "The rest of the states lies in shells that aren't named, such as most elements' outer s, or in no orbital, as between the atoms. At the Fermi level it is so large that the named shells are a poor description. Most metals' empty p shells aren't projected on, so their neighbours' counts and shares take in part of that weight.", "The remaining notes are on the crystal's structure and ground state.", "Learned potentials relaxed some other structures of this formula and put them higher, and DFT didn't calculate them, so one may still be lower."]}, "run_times": {"this_property": ["Our DFT code, r²SCAN single point with density of states (24 atoms, 6×6×6 k-mesh, 12×12×12 k-mesh for the density of states): 47 s on 16 vCPUs (AMD EPYC)."]}}